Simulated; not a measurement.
{"formula": "AcScO2Se", "space_group": "P4mm", "property": "spin–orbit splittings at the band edges", "method": {"name": "r²SCAN with spin–orbit coupling", "program": "dft", "known_error": "In our tests on 11 semiconductors with no atom heavier than tellurium, r²SCAN's split-off energies were typically 5% under the measured ones (in Carrier and Wei, arXiv:cond-mat/0403409), while its gaps are usually too narrow, and its spin splittings have had only one test against measurement (Sakano et al., arXiv:1205.3005)."}, "notes": ["The bands, and so the gap, were made self-consistent with spin–orbit coupling, with no atom moved.", "Coordinates of k are in the reciprocal axes of the conventional cell.", "The remaining notes are on the crystal's structure and ground state.", "The gap in r²SCAN is typically 20 to 30% too narrow, by our tests.", "With spin–orbit coupling a gap in r²SCAN is usually too narrow, so it needn't be nearer the real one than the gap without."], "structure": {"cell": {"a": 4.073, "c": 6.166}, "sites": [["Sc", "1a", 0, 0, 0], ["Ac", "1b", 0.5, 0.5, 0.3365], ["O", "2c", 0.5, 0, 0.0978], ["Se", "1a", 0, 0, 0.5756]], "relaxed_in": "r²SCAN", "starting_structure": "a calculated one from the Alexandria database"}, "values": {"r²SCAN_gap_without_the_coupling_eV": 2.98, "r²SCAN_gap_with_the_coupling_eV": 2.77, "valence_top_at": "Z", "conduction_bottom_at": "near k = (0.49, 0.49, 0)", "valence_spin_splitting_meV": 0, "valence_spin_splitting_coefficient_α_eV_Å": "under 0.05", "conduction_spin_splitting_meV": 1, "conduction_spin_splitting_coefficient_α_eV_Å": "under 0.05"}, "ground_state": {"method": "r²SCAN", "program": "dft", "energy_above_hull_meV_per_atom": 75, "magnetic_order": "none"}, "notes_on_the_results": {"notes": ["Without the coupling, neither edge is a threefold level that lies clear of the other bands, so no split-off energy is given.", "Spins at the valence edge: the band's two branches lie within 1 meV of each other. Near Z they have no splitting that is linear in k, or one with a coefficient under 0.05 eV Å. The fit gives about 0.015, which is too small to be resolved here.", "Spins at the conduction edge: the band's two branches lie within 1 meV of each other. Near M they have no splitting that is linear in k, or one with a coefficient under 0.05 eV Å. The fit gives about 0.025, which is too small to be resolved here."]}, "run_times": {"this_property": ["r²SCAN+SOC single point with band energies (5 atoms, 96 k-points, with a search for the band edges over many further k-points): 39 s on 16 vCPUs (Intel Xeon)."]}}